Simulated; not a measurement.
{"formula": "CrFe7Al4", "space_group": "P-3m1", "property": "electric field gradients and quadrupole couplings", "method": {"name": "r²SCAN", "program": "dft", "known_error": "In our tests on 74 crystals, none a known magnet or with a U, 83 quadrupole couplings lay typically 10% from the measured ones, but small ones can be far off, and in four salts with nearly degenerate d orbitals Fe's Mössbauer splittings were mostly 1.6 to 3 times too large."}, "notes": ["The gradients are for atoms at rest. Vzz is the tensor's principal value of largest size. A coupling is the size of eQVzz/h, for the isotope's tabulated quadrupole moment Q (Stone, IAEA, INDC(NDS)-0833, 2021). A site's number counts its element's sites in the structure's order.", "The remaining notes are on the crystal's structure and ground state.", "r²SCAN puts the magnetic metals Cr, Fe and Co too low in energy beside many of their compounds, so one that has been made can seem unstable, most of all where that element is among its competing phases.", "r²SCAN can give a metal moments that are too large, or that the real one lacks, and can choose the wrong order."], "caution": "Some of these results are doubtful; see the notes after them.", "values": {"sites": {"Cr": {"Vzz_1e21_V_per_m2": 2.2, "asymmetry": 0.0, "isotope": "53Cr", "quadrupole_coupling_size_MHz": 7.97, "highest_NQR_line_MHz": 3.99}, "Fe1": {"Vzz_1e21_V_per_m2": -5.2, "asymmetry": 0.0}, "Fe2": {"Vzz_1e21_V_per_m2": -1.21, "asymmetry": 0.0}, "Fe3": {"Vzz_1e21_V_per_m2": -0.76, "asymmetry": 0.0}, "Fe4": {"Vzz_1e21_V_per_m2": 0.26, "asymmetry": 0.0}, "Al1": {"Vzz_1e21_V_per_m2": 0.95, "asymmetry": 0.0, "Vzz_axis": "along c (along its bonds to Al and Fe)", "isotope": "27Al", "quadrupole_coupling_size_MHz": 3.36, "highest_NQR_line_MHz": 1.01}, "Al2": {"Vzz_1e21_V_per_m2": 0.9, "asymmetry": 0.0, "Vzz_axis": "along c (along its bonds to Al and Fe)", "isotope": "27Al", "quadrupole_coupling_size_MHz": 3.2, "highest_NQR_line_MHz": 0.959}}}, "structure": {"cell": {"a": 4.103, "c": 10.109}, "sites": [["Cr", "1a", 0, 0, 0], ["Fe", "1b", 0, 0, 0.5], ["Fe", "2c", 0, 0, 0.2573], ["Fe", "2d", "1/3", "2/3", 0.0832], ["Fe", "2d", "1/3", "2/3", 0.3213], ["Al", "2d", "1/3", "2/3", 0.5794], ["Al", "2d", "1/3", "2/3", 0.8399]], "relaxed_in": "r²SCAN", "starting_structure": "a calculated one from the Alexandria database"}, "ground_state": {"method": "r²SCAN", "program": "dft", "energy_above_hull_meV_per_atom": 87, "magnetic_order": "antiferromagnetic", "kind_of_order_is_decided_in_this_method": false}, "notes_on_the_results": {"notes": ["By Löwdin's projections, Al1's p orbital along the axis of Vzz holds 0.83 electrons, and the two across it 0.90 each on average; Al2's p orbital along the axis of Vzz holds 0.85 electrons, and the two across it 0.95 each on average. These counts move charge from anions to cations, so they compare only between sites with like neighbours, and to about 0.03 electron. In our tests an imbalance of under 0.2 electron followed the gradient poorly.", "At Cr, Fe1, Fe2, Fe3 and Fe4, a coarser mesh of k-points may change the gradient by up to a quarter, or by 0.04 × 10²¹ V/m² where it is small.", "The gradients are those of the magnetic state, whose order, uneven filling of the orbitals or slight distortion can give a site a gradient or an asymmetry that the structure's symmetry forbids. Where it makes a site's atoms differ, the largest is given. Vzz runs from +0.87 to +0.95 at Al1, from +0.62 to +0.90 at Al2, from −1.21 to −0.18 at Fe2, from −0.76 to −0.30 at Fe3 and from −0.12 to +0.26 at Fe4. An NQR line leaves out the hyperfine field of that order, which would split it.", "The remaining notes are on the crystal's structure and ground state.", "The magnetic order is undecided, since the lowest states are too close to rank with confidence.", "In its magnetic order, a distortion shifts atoms by up to 0.06 Å, which is averaged out in the structure that is given."]}, "run_times": {"this_property": ["r²SCAN single point with electric field gradients, 2 runs (24 atoms, spin-polarised): 65 s (288 k-points) and 2.9 min (882 k-points) on 16 vCPUs (AMD EPYC).", "r²SCAN single point (24 atoms, 288 k-points, spin-polarised): 80 s on 16 vCPUs (AMD EPYC).", "Together these used 85 vCPU-minutes."]}}